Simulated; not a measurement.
{"formula": "PBr3", "space_group": "Pnma", "property": "relaxed structure and formation energy", "method": {"name": "r²SCAN+rVV10", "program": "dft", "known_error": "On crystals of molecules or chains in our tests, it missed measured formation enthalpies by 0.07 eV per atom and volumes by 3% on average. Its competing phases and elements may have used any of our builds. Put on one zero, their energies agreed within 0.13 meV per atom in nine of ten, but about one magnetic run in fifty ended in another state."}, "notes": ["A learned potential took the relaxation's first steps, and DFT finished it. No distortion of lower symmetry was looked for, except any that an order of spins or orbitals brings, so the crystal may be unstable against one.", "The hull is built from a list of measured and predicted phases of these elements, in the same method. Most of those were relaxed by a learned potential and then loosely by DFT, which in a few left the potential's cell as it was.", "The cohesive energy is relative to free atoms, and not to free molecules.", "A label such as Br1 counts that element's sites, in the structure's order.", "In a crystal of molecules, the gap in r²SCAN+rVV10 was typically 35 to 45% narrower than by G₀W₀ in our tests."], "values": {"formation_energy_eV_per_atom": -0.396, "energy_above_hull_meV_per_atom": 0, "cohesive_energy_eV_per_atom": 2.39, "band_gap_eV": 3.29, "gap_is_direct": false, "least_direct_gap_eV": 3.42, "density_g_per_cm3": 3.56, "volume_Å3_per_atom": 31.57, "magnetic_order": "none", "dimensions_of_bonding": 0, "is_polar": false, "nearest_neighbours_Å": {"P–Br": 2.24}, "neighbours": {"P": "3 Br (2 at 2.24 and 1 at 2.25 Å)", "Br1": "1 P at 2.25 Å", "Br2": "1 P at 2.24 Å"}, "lowest_mixture_of_other_formulas": [{"formula": "PBr5", "space_group": "Pbcm", "share_of_atoms": 0.5, "formation_energy_eV_per_atom": -0.347, "structure_is_from": "the Materials Project"}, {"formula": "P2Br4", "space_group": "P-1", "share_of_atoms": 0.5, "formation_energy_eV_per_atom": -0.334, "structure_is_by_analogy": true}], "energy_above_that_mixture_meV_per_atom": -55}, "measured": ["Measured: density 3.47 g/cm³ (from unit cell)."], "structure": {"cell": {"a": 7.855, "b": 9.977, "c": 6.446}, "sites": [["P", "4c", 0.0312, 0.25, 0.0292], ["Br", "4c", 0.0946, 0.25, 0.6894], ["Br", "8d", 0.1891, 0.0788, 0.1461]], "relaxed_in": "r²SCAN+rVV10", "before_relaxation": {"source": "a calculated one from the Materials Project", "space_group": "Pnma", "cell": {"a": 8.323, "b": 10.168, "c": 6.599}, "sites": [["P", "4c", 0.0373, 0.25, 0.0272], ["Br", "4c", 0.1066, 0.25, 0.6993], ["Br", "8d", 0.1811, 0.0814, 0.1481]]}}, "notes_on_the_results": {"notes": ["The strongest bonds, judged by their lengths, form separate PBr₃ groups, and the shortest contact between those is Br–Br at 3.70 Å.", "The formation energy is relative to black P (measured enthalpies usually start from red P or else from white P, which lies higher) and solid Br₂.", "Another structure of this formula, one built by analogy with a form of AsBr₃, in space group P2_12_12_1, lies 1 meV per atom below the crystal, which counts as a tie, and has nearly the same volume.", "No moments survive from a start with parallel spins.", "The band gap is indirect, from the zone-boundary point k = (0, 0.5, 0) to Γ. The least direct gap lies at Γ. Here k is in the reciprocal axes of the conventional cell."]}, "run_times": {"relaxation_and_ground_state": ["r²SCAN+rVV10 single point (16 atoms, 24 k-points, spin-polarised): 24 s on 4 vCPUs (AMD EPYC).", "r²SCAN+rVV10 relaxation, 2 runs (16 atoms): 8 s (72 k-points, 2 steps) and 13 s (24 k-points, 9 steps) on 16 vCPUs (AMD EPYC).", "r²SCAN+rVV10 single point with band energies, 2 runs (16 atoms, 24 k-points): 7 s (bands at 22 k-points) and 11 s (bands at 57 k-points) on 16 vCPUs (AMD EPYC).", "r²SCAN+rVV10 single point with band energies (16 atoms, 24 k-points, bands at 7 k-points): 11 s on 4 vCPUs (AMD EPYC).", "Together these used 13 vCPU-minutes."]}}